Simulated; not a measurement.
{"formula": "RbGaZrBr6", "space_group": "P-31c", "property": "band gap", "method": {"name": "HSE06, without phonons or spin–orbit coupling, but for the values that name the coupling", "program": "dft", "known_error": "In our tests on 31 oxides and halides of Zn, Cd, Ga, In, Ge, Sn or Sb, HSE06's gap was nearly always narrower than the measured one, by 0.55 eV on average."}, "notes": ["HSE06's band edges were sought on its k-mesh, at points where the ground state's bands lie at or near their edges, and where its own levels pointed to a narrower gap. So a place that symmetry doesn't fix is usually taken from those bands, and is only rough.", "Coordinates of k are in the reciprocal axes of the conventional cell."], "structure": {"cell": {"a": 7.534, "c": 13.378}, "sites": [["Rb", "2b", 0, 0, 0], ["Ga", "2c", "1/3", "2/3", 0.25], ["Zr", "2d", "2/3", "1/3", 0.25], ["Br", "12i", 0.039, 0.3915, 0.6359]], "relaxed_in": "r²SCAN+rVV10", "starting_structure": "a calculated one from the Alexandria database"}, "values": {"band_gap_eV": 2.92, "gap_type": "indirect, but nearly direct", "valence_top_at": "near k = (0.61, −0.28, 0.11)", "conduction_bottom_at": "near k = (0.33, −0.17, 0.11)", "least_direct_gap_eV": 2.94, "least_direct_gap_at": "near k = (0.42, −0.21, 0.16)", "band_gap_with_spin_orbit_eV": 2.84}, "ground_state": {"method": "r²SCAN+rVV10", "program": "dft", "energy_above_hull_meV_per_atom": 70, "band_gap_eV": 2.35, "magnetic_order": "none"}, "notes_on_the_results": {"notes": ["At their nearest, the two edges' k-points lie 0.23 Å⁻¹ apart.", "The gap with spin–orbit coupling is HSE06's, less the 0.08 eV that the coupling takes from the gap in r²SCAN on this structure."]}, "run_times": {"this_property": ["HSE06 single point with band energies (18 atoms, 18 k-points, bands at 5 k-points): 40 s on 32 vCPUs (Intel Xeon).", "r²SCAN single point, 2 runs (18 atoms): 15 s (18 k-points) and 21 s (75 k-points) on 4 vCPUs (Intel Xeon).", "r²SCAN single point with band energies, 2 runs (18 atoms, 18 k-points): 5 s (bands at 23 k-points) and 10 s (bands at 30 k-points) on 16 vCPUs.", "r²SCAN single point with band energies (18 atoms, 18 k-points, bands at 12 k-points): 21 s on 4 vCPUs (Intel Xeon).", "r²SCAN+SOC single point with band energies (18 atoms, 18 k-points, with a search for the band edges over many further k-points): 10 s on 16 vCPUs (AMD EPYC).", "Together these used 32 vCPU-minutes.", "Of these, the runs added for a study of the band edges with spin–orbit coupling (methods run: r²SCAN, r²SCAN+SOC) used 10 vCPU-minutes.", "A calculation may also rest on runs that weren't added for it."]}}